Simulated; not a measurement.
{"material": "amorphous HfMgO₃ on GaN", "family": "amorphous insulators on GaN and silicon carbide", "design": {"channel": "GaN", "host": "Mg", "guest": "Hf", "share": 0.5, "nitrogen": 0}, "what": "one cell of amorphous HfMgO₃", "formula": "Hf22Mg22O66", "method": "Quenched from the melt with the learned potential PET-MAD, which also gave the vibrations, and relaxed with its cell in r²SCAN (our DFT code). The gap with vibrations is from one snapshot, so its difference from the gap at rest is noisy. A gap is at Γ. It passes over one filled level for every 20 anions, and up to as many empty ones that are spread over fewer than ten atoms. The optical permittivity is from r²SCAN in VASP.", "check_against_measurements": {"summary": "Barriers for holes were compared with 18 photoemission values from three groups, mostly of simple oxides on GaN. A change of insulator within one group's values was 0.63 eV off, against 1.03 eV for predicting no change, but among the metal oxides alone it was hardly better than predicting no change. Barriers for electrons failed the same check (1.6 eV off, no better than no change), and oxynitrides, the interface's own dipole and the other properties are unchecked.", "properties": {"barrier for holes": {"bar": "missed, with an error in a change of 0.63 eV, where 0.5 was allowed and predicting no change gives 1.03", "least_change_taken_as_resolved": "0.65 eV"}}, "failed": {"barrier for electrons": "an error in a change of 1.63 eV, against a bar of 0.50 and 1.60 for predicting no change"}}, "known_limit": "Against 12 measured cases on GaN and SiC, ten of this method's conduction edges were within about 0.8 eV, as often high as low. MgO's was about 3 eV too low, and that of an oxide of Al and Ti 1.5 eV too high. So a change in the barrier for electrons between insulators was no better than predicting none.", "caveats": ["By our own rule, a cell is partly crystallised if its cations' strongest Bragg peak is over half a perfect crystal's. Glassy ones have 0.15 to 0.4 of it, and some lie between.", "The hybrid's gaps of these glasses can miss those of real films by about 2 eV either way. Silica's is 9.9 eV against a measured 8.9 (Afanas'ev and Stesmans, 2000), and MgO's barriers on GaN are 2.3 eV for holes and 0.1 for electrons, against a measured 1.2 and 2.8 (Supardan and colleagues, 2019)."], "quench_ps": 14.1, "partly_crystallised": false, "density_g_cm3": 6.879, "optical_permittivity_zz": 3.639, "gap_ev": {"r2scan": 4.484, "hse06": 5.5, "dielectric_dependent_pbe0": 6.476, "dielectric_dependent_pbe0_with_vibrations": 6.232}, "cations": {"Hf": {"anions_around": 6.364, "median_bond_angstrom": 2.105}, "Mg": {"anions_around": 5.0, "median_bond_angstrom": 2.038}}, "largest_force_left_ev_angstrom": 0.024, "structure_from_learned_potential": {"lattice_angstrom": [[11.074, 0.0, 0.0], [0.0, 11.074, 0.0], [0.0, 0.0, 11.074]], "sites_fractional": [["Mg", 0.7147, 0.7106, 0.7669], ["O", 0.1475, 0.9288, 0.1436], ["O", 0.7963, 0.3555, 0.6174], ["Mg", 0.8921, 0.3217, 0.0337], ["Hf", 0.2975, 0.0807, 0.4982], ["Mg", 0.4445, 0.5707, 0.9789], ["O", 0.7504, 0.2898, 0.3251], ["Hf", 0.1577, 0.5424, 0.0166], ["Hf", 0.4202, 0.5654, 0.2417], ["O", 0.0797, 0.562, 0.8441], ["Hf", 0.9699, 0.5223, 0.2785], ["O", 0.6607, 0.9144, 0.24], ["Mg", 0.7066, 0.5499, 0.9784], ["Hf", 0.6013, 0.7667, 0.1302], ["Hf", 0.326, 0.0579, 0.795], ["Hf", 0.2346, 0.6299, 0.7626], ["O", 0.5603, 0.5006, 0.3819], ["Mg", 0.4797, 0.8209, 0.8821], ["Hf", 0.8249, 0.908, 0.3367], ["O", 0.3952, 0.9314, 0.1903], ["O", 0.1366, 0.7279, 0.6345], ["O", 0.7517, 0.0972, 0.9079], ["O", 0.451, 0.19, 0.8673], ["Mg", 0.9995, 0.0135, 0.0966], ["O", 0.9259, 0.5788, 0.6022], ["O", 0.9292, 0.217, 0.4604], ["Hf", 0.9349, 0.4942, 0.7668], ["O", 0.9617, 0.8861, 0.6701], ["O", 0.5218, 0.7193, 0.295], ["O", 0.4742, 0.9478, 0.4575], ["O", 0.9195, 0.9021, 0.9813], ["O", 0.05, 0.3511, 0.6848], ["O", 0.8984, 0.3426, 0.8633], ["Mg", 0.7838, 0.2483, 0.7734], ["Mg", 0.4239, 0.8431, 0.6196], ["Mg", 0.3081, 0.3095, 0.9367], ["O", 0.28, 0.71, 0.2409], ["O", 0.1168, 0.0316, 0.8138], ["O", 0.7952, 0.7648, 0.4511], ["O", 0.5895, 0.132, 0.1683], ["Hf", 0.2114, 0.6039, 0.4721], ["O", 0.3484, 0.4933, 0.846], ["O", 0.1355, 0.3693, 0.9754], ["O", 0.6121, 0.9025, 0.0009], ["Mg", 0.9735, 0.0633, 0.5564], ["Mg", 0.6744, 0.6262, 0.4477], ["O", 0.001, 0.1713, 0.0028], ["O", 0.3965, 0.708, 0.7383], ["Mg", 0.4366, 0.2146, 0.1587], ["O", 0.0587, 0.6841, 0.3963], ["Hf", 0.5645, 0.0621, 0.3446], ["O", 0.4852, 0.9452, 0.7557], ["O", 0.3936, 0.1531, 0.6375], ["Hf", 0.4343, 0.3472, 0.4202], ["O", 0.0633, 0.4404, 0.4114], ["O", 0.9163, 0.13, 0.7248], ["Mg", 0.0914, 0.8539, 0.3065], ["O", 0.2205, 0.7032, 0.9469], ["O", 0.8242, 0.6014, 0.8515], ["O", 0.6276, 0.6392, 0.6225], ["O", 0.3158, 0.4928, 0.3732], ["O", 0.6613, 0.162, 0.6772], ["O", 0.3428, 0.7246, 0.4908], ["Hf", 0.6691, 0.4246, 0.236], ["O", 0.4816, 0.3639, 0.2354], ["O", 0.2851, 0.9535, 0.6401], ["O", 0.5645, 0.5571, 0.1215], ["O", 0.9767, 0.9226, 0.4404], ["O", 0.235, 0.5122, 0.6231], ["Hf", 0.7067, 0.0357, 0.0755], ["Mg", 0.1334, 0.9004, 0.6928], ["Hf", 0.0551, 0.2147, 0.8272], ["Mg", 0.2474, 0.0643, 0.2206], ["O", 0.9734, 0.3638, 0.1891], ["O", 0.1342, 0.1203, 0.5449], ["Hf", 0.9571, 0.7496, 0.5419], ["Mg", 0.9516, 0.3915, 0.5401], ["O", 0.3904, 0.1444, 0.3279], ["Hf", 0.2845, 0.8359, 0.0688], ["O", 0.2857, 0.1987, 0.0837], ["Hf", 0.5121, 0.5457, 0.72], ["O", 0.025, 0.605, 0.1216], ["O", 0.0944, 0.1613, 0.2611], ["O", 0.2346, 0.9459, 0.3774], ["Hf", 0.5171, 0.2617, 0.7157], ["Mg", 0.9117, 0.2074, 0.2781], ["O", 0.5653, 0.2189, 0.4543], ["Hf", 0.3774, 0.8321, 0.344], ["O", 0.3179, 0.5067, 0.0954], ["O", 0.4586, 0.4009, 0.6035], ["Mg", 0.1108, 0.2521, 0.4122], ["O", 0.4416, 0.7367, 0.0414], ["O", 0.2743, 0.2804, 0.4764], ["O", 0.85, 0.0615, 0.1914], ["O", 0.7455, 0.8823, 0.7709], ["Mg", 0.634, 0.0173, 0.7893], ["O", 0.2342, 0.2336, 0.7938], ["O", 0.5798, 0.639, 0.871], ["O", 0.7976, 0.5379, 0.3192], ["Hf", 0.8906, 0.9694, 0.8206], ["Mg", 0.1211, 0.2574, 0.1147], ["Hf", 0.7446, 0.2274, 0.5005], ["O", 0.743, 0.4015, 0.0747], ["O", 0.752, 0.6924, 0.0837], ["O", 0.9336, 0.8294, 0.2232], ["Mg", 0.2267, 0.3339, 0.6432], ["O", 0.599, 0.4036, 0.7986], ["O", 0.7331, 0.0502, 0.4326], ["O", 0.3295, 0.9329, 0.9285], ["Mg", 0.9139, 0.7482, 0.0701]]}, "structure_after_r2scan": {"lattice_angstrom": [[11.361, -0.048, -0.165], [-0.048, 10.815, -0.35], [-0.165, -0.35, 10.853]], "sites_fractional": [["Mg", 0.7102, 0.7229, 0.7668], ["O", 0.1545, 0.9248, 0.1469], ["O", 0.8108, 0.3607, 0.6341], ["Mg", 0.8713, 0.286, 0.0283], ["Hf", 0.3063, 0.082, 0.5083], ["Mg", 0.4479, 0.5588, 0.9617], ["O", 0.7547, 0.2954, 0.3295], ["Hf", 0.1524, 0.5485, 0.011], ["Hf", 0.4209, 0.5496, 0.2307], ["O", 0.0755, 0.5643, 0.8385], ["Hf", 0.9603, 0.5207, 0.2703], ["O", 0.6678, 0.9044, 0.2446], ["Mg", 0.6945, 0.5318, 0.9634], ["Hf", 0.6019, 0.7546, 0.1273], ["Hf", 0.3263, 0.0632, 0.8076], ["Hf", 0.2226, 0.6441, 0.755], ["O", 0.555, 0.4935, 0.3743], ["Mg", 0.4821, 0.8291, 0.8874], ["Hf", 0.8249, 0.909, 0.3472], ["O", 0.4119, 0.9352, 0.2061], ["O", 0.1433, 0.7331, 0.6073], ["O", 0.7552, 0.1134, 0.919], ["O", 0.4512, 0.2119, 0.9057], ["Mg", 1.0, 0.0077, 0.1188], ["O", 0.9317, 0.5723, 0.5994], ["O", 0.9311, 0.2242, 0.4624], ["Hf", 0.9233, 0.4895, 0.7663], ["O", 0.9767, 0.8509, 0.7025], ["O", 0.5244, 0.7127, 0.2966], ["O", 0.4751, 0.9489, 0.4652], ["O", 0.8942, 0.9053, 0.9956], ["O", 0.0577, 0.3442, 0.6845], ["O", 0.9065, 0.3434, 0.8706], ["Mg", 0.7973, 0.2386, 0.7756], ["Mg", 0.4338, 0.8467, 0.6225], ["Mg", 0.3006, 0.3228, 0.9637], ["O", 0.2842, 0.7001, 0.2294], ["O", 0.1316, 0.0365, 0.8085], ["O", 0.7963, 0.7628, 0.4509], ["O", 0.5947, 0.1213, 0.1642], ["Hf", 0.2064, 0.5974, 0.4571], ["O", 0.3343, 0.5047, 0.8206], ["O", 0.1279, 0.366, 0.9766], ["O", 0.6185, 0.8902, 0.0016], ["Mg", 0.9735, 0.0852, 0.5547], ["Mg", 0.6544, 0.6419, 0.4352], ["O", 0.999, 0.1508, 0.9935], ["O", 0.3836, 0.721, 0.738], ["Mg", 0.4524, 0.1976, 0.0983], ["O", 0.0527, 0.6784, 0.3833], ["Hf", 0.5548, 0.0537, 0.334], ["O", 0.4931, 0.9563, 0.7667], ["O", 0.3981, 0.1629, 0.6582], ["Hf", 0.4304, 0.3374, 0.4118], ["O", 0.0638, 0.4379, 0.4014], ["O", 0.9208, 0.1209, 0.7247], ["Mg", 0.0929, 0.8544, 0.3121], ["O", 0.2148, 0.7109, 0.9471], ["O", 0.8107, 0.5992, 0.8438], ["O", 0.6083, 0.6631, 0.6135], ["O", 0.3137, 0.4778, 0.3564], ["O", 0.6542, 0.1831, 0.6898], ["O", 0.3496, 0.7112, 0.4857], ["Hf", 0.663, 0.4116, 0.2267], ["O", 0.4801, 0.3473, 0.217], ["O", 0.296, 0.9539, 0.6455], ["O", 0.5616, 0.5471, 0.1108], ["O", 0.9777, 0.9213, 0.4639], ["O", 0.2284, 0.5161, 0.6098], ["Hf", 0.7201, 0.0253, 0.0731], ["Mg", 0.1319, 0.9245, 0.653], ["Hf", 0.0666, 0.2212, 0.8297], ["Mg", 0.2512, 0.0744, 0.2243], ["O", 0.9626, 0.354, 0.1785], ["O", 0.1392, 0.1054, 0.5508], ["Hf", 0.9572, 0.7419, 0.5436], ["Mg", 0.9607, 0.3951, 0.5374], ["O", 0.3881, 0.1449, 0.3402], ["Hf", 0.2928, 0.8382, 0.0713], ["O", 0.2792, 0.1968, 0.0923], ["Hf", 0.4965, 0.5692, 0.7102], ["O", 0.0199, 0.6024, 0.1173], ["O", 0.0907, 0.1559, 0.2615], ["O", 0.2394, 0.9383, 0.383], ["Hf", 0.5148, 0.2785, 0.7451], ["Mg", 0.9128, 0.2173, 0.2827], ["O", 0.5708, 0.2206, 0.4428], ["Hf", 0.3785, 0.8226, 0.3496], ["O", 0.3203, 0.4911, 0.0703], ["O", 0.4709, 0.3996, 0.6061], ["Mg", 0.1166, 0.2487, 0.4215], ["O", 0.439, 0.7306, 0.0397], ["O", 0.2767, 0.2784, 0.4906], ["O", 0.8496, 0.0663, 0.2022], ["O", 0.7581, 0.8951, 0.762], ["Mg", 0.645, 0.0246, 0.779], ["O", 0.2426, 0.2412, 0.8064], ["O", 0.5751, 0.6652, 0.8626], ["O", 0.7927, 0.5373, 0.3053], ["Hf", 0.9072, 0.9674, 0.8286], ["Mg", 0.1119, 0.2531, 0.1153], ["Hf", 0.7408, 0.2352, 0.4989], ["O", 0.7298, 0.3795, 0.0627], ["O", 0.7496, 0.6781, 0.0844], ["O", 0.9385, 0.8429, 0.2262], ["Mg", 0.2382, 0.3485, 0.6633], ["O", 0.5687, 0.4393, 0.834], ["O", 0.7346, 0.0535, 0.4408], ["O", 0.3423, 0.9446, 0.9433], ["Mg", 0.904, 0.7437, 0.0721]]}, "run_times": ["r²SCAN and HSE06 on the channel's crystal in our DFT code (4 atoms): 11 s on 16 vCPUs (Intel Xeon).", "melt, quench and vibrations of the glass with PET-MAD, 6 runs (110 atoms): 1,648 to 2,528 s each on 4 vCPUs (AMD EPYC).", "r²SCAN relaxation of the glass in our DFT code, 6 runs (110 atoms): 123 to 495 s each on 16 vCPUs (AMD EPYC, Intel Xeon).", "levels of the glass in our DFT code, once with HSE06 and twice with dielectric-dependent PBE0, 6 runs (110 atoms): 381 to 506 s each on 16 vCPUs (AMD EPYC).", "melt and quench of the insulator on the channel with PET-MAD, 10 runs (292 atoms): 868 to 1,559 s each on 16 vCPUs (AMD EPYC, Intel Xeon).", "r²SCAN relaxation of the stack in our DFT code, 10 runs (382 atoms): 396 to 1,047 s each on 16 vCPUs (AMD EPYC, Intel Xeon)."]}